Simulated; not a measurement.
{"molecule": "RhCp(NCMe)", "what": "How (acetonitrile)(cyclopentadienyl)rhodium ionises, takes up an electron and breaks into ions, in the gas", "formula": "C7H8NRh", "ligands": {"Cp": "cyclopentadienyl", "NCMe": "acetonitrile"}, "about": "Each species is calculated as one molecule in vacuum, in its lowest form found. Molecules are chosen to fill series, and some have never been made.", "note": "RhCp(NCMe) has 1 further Rh–C contact at a bonding distance (1.96 Å).", "series": ["The ions of MCp(NCMe), in the gas", "The ions of RhCpL (L neutral), in the gas", "Ions by the loss of Cp from MCp(NCMe), in the gas", "Ions by the loss of Cp from RhCpL (L neutral), in the gas", "Ions by the loss of NCMe from MCp(NCMe), in the gas", "Ions by the loss of L from RhCpL (L neutral), in the gas"], "method": {"program": "PySCF 2.15.1, with density fitting. Our own code converges most of its orbitals, by direct minimisation, moves the atoms, and does some of its sums in a faster order.", "structures": "Relaxed in ωB97X-D3(BJ) and def2-TZVP (def2-SVP on C and H past 12 atoms), with core potentials beyond Kr, and with diffuse s and p functions for an anion. Differences of its forces gave the harmonic vibrations. Hirshfeld's charges and spins rest on spherical, spin-restricted Hartree–Fock atoms in their ground configurations, with fractional fillings.", "search": "A neutral's shapes, conformers and spins were searched with the learned potential OrbMol-v2, and then with DFT. Each ion was relaxed in its likely spins, first in def2-SVP, from the neutral's structure, from forms that the potential proposed and, with up to 8 atoms, from stretched and bent ones. It's the lowest form that any start reached, even if its bonds changed. Other isomers weren't searched for, and may lie lower. Anions were also given a start with an acetonitrile bound side-on. For RhCp(NCMe) the neutral was also given a start with its acetonitrile side-on, and the ions started from an earlier search's forms too. For Rh(NCMe), a low form with other bonds that the search had passed over was then tried in ωB97M-V. DFT then also relaxed RhCp(NCMe)⁻ and Rh(NCMe)⁻ from the potential's forms with an acetonitrile split into CH3 and CN on the metal. No neutral had such a start, so an affinity to one of those forms includes the energy of its change of bonds. Whatever its spin, such a further form is given only if, with the shared terms, it's over 0.05 eV below the first in ωB97M-V, and below it in another functional too.", "energies": "Differences of single points on those structures, with all electrons and scalar relativity (X2C), in x2c-TZVPPall with diffuse s, p and d functions (on H, x2c-TZVPall with a diffuse s). Each electronic state is the lowest found in ωB97X-D3(BJ), and the other methods start from it. Open shells are unrestricted, and so is a singlet where that was found to lower it. The main method is ωB97M-V, whose VV10 term is added after convergence, and B2GP-PLYP is a double hybrid. Each species has the spin that is lowest in ωB97M-V, unless all three other functionals put another lower. PBE0, and r²SCAN more so, tend to spread a hole or an extra electron too widely, which makes such ions too stable. An anion counts only if it holds its electron, in ωB97M-V and at its own structure, since the energy of one that doesn't depends on the basis.", "shared_terms": "Every method's value includes the same spin–orbit shift, from two-component X2C with Boettger's screening, in a split-valence basis, with 30% exact and 70% non-collinear Slater exchange, whose spin part is scaled where a transition metal's spin would otherwise change. In tests that scaling itself lowered a state by up to 0.14 eV (2% of an ionisation energy), and which states had it isn't recorded. The shift can also miss much of a degenerate level's lowering, which matters most in small radicals of heavy metals. Adiabatic values and thresholds are for 0 K, with the same unscaled zero-point energies. Vertical ones have none. An affinity is positive where the anion lies below the neutral.", "neutrals_whose_search_was_refined_in_PBE0-D3(BJ)_in_dft": ["RhCp(NCMe)", "Cp", "RhCp", "MeCN"]}, "checks_against_measurements": ["On 24 measured vertical ionisation energies of transition metals' compounds (d⁰ and d¹⁰ halides and oxides, metallocenes and two carbonyls), ωB97M-V is off by a mean of 0.22 eV (2.3%), which passes the limit of 5% that was set beforehand, as do its trends. It had no case like this one, so this counts as unchecked.", "On 23 measured adiabatic ionisation energies of transition metals' compounds (small oxides, carbonyls, Cp compounds and three monofluorides), ωB97M-V is off by a mean of 0.22 eV (2.9%), which passes the limit of 5% that was set beforehand, as do its trends. It had no case like this one, so this counts as unchecked.", "On 36 measured adiabatic electron affinities of transition metals' compounds (mostly oxides and carbonyls, with only two halides), ωB97M-V is off by a mean of 0.20 eV (9.8%), which passes the limit of 12% that was set beforehand, as do its trends. It had no case like this one, so this counts as unchecked.", "On 14 measured vertical detachment energies (two thirds of them of metal halides' closed-shell anions), ωB97M-V is off by a mean of 0.13 eV (2.7%), but that is too few to judge. It gave no value for 1 more. Its mean signed error is -2.0%, and its largest is 0.22 eV. Its differences between related molecules are 17% off, and 5 of the 5 that are clearly not zero have the right sign. The other methods' mean errors are PBE0-D3(BJ) 11.1% on 14, r²SCAN-D4 15.0% on 14, B2GP-PLYP-D3(BJ) 5.4% on 14, CCSD(T) 1.2% on 14.", "On 16 measured thresholds of dissociative ionisation (of halomethanes, three hydrides and three carbonyls), ωB97M-V is off by a mean of 0.25 eV (2.1%), which passes the limit of 3% that was set beforehand, as do its trends. It had no case like this one, so this counts as unchecked.", "Vertical affinities and the other thresholds have no check of their own."], "check_of_the_search": "120 of these molecules, of up to 25 atoms, were drawn at random and calculated again from other starts, with twice the search. Of 63 main-group ones, 59 kept their ionisation energies and adiabatic affinity within 0.05 eV (about 0.5% of an ionisation energy), and in 1 a value changed by over 0.2 eV or only one search found the ion. Of 57 with a transition metal, 54 kept their ionisation energies and adiabatic affinity within 0.05 eV (about 0.5% of an ionisation energy), and in none a value changed by over 0.2 eV or only one search found the ion.", "check_in_a_second_code": "Psi4 1.11 repeated ωB97M-V's single points for 56 small molecules drawn at random, from its own first guess and with no search for the electronic state. Of 99 adiabatic ionisation energies and affinities, 88 agree within 0.02 eV (about 0.2% of an ionisation energy, or 1% of an affinity), and 9 differ by over 0.1 eV. In 8 of those Psi4's total energies are the higher, as they would be if it stopped in a higher state. The median difference is 0.3 meV. ", "doubts": ["Some of these results are doubtful; see the notes after them."], "ionisation": {"vertical_ionisation_energy": {"eV": {"ωB97M-V": 7.53, "PBE0-D3(BJ)": 7.43, "r²SCAN-D4": 7.37, "B2GP-PLYP-D3(BJ)": 7.57}, "agreement": "They agree on its sign, and span 0.20 eV (3% of ωB97M-V's).", "of_which_eV": {"spin–orbit": 0.0}}, "adiabatic_ionisation_energy": {"the_ion_is": "rearranged", "eV": {"ωB97M-V": 5.89, "PBE0-D3(BJ)": 6.0, "r²SCAN-D4": 6.18, "B2GP-PLYP-D3(BJ)": 6.19}, "agreement": "They agree on its sign, and span 0.30 eV (5% of ωB97M-V's).", "of_which_eV": {"zero-point": 0.0, "spin–orbit": 0.0}}, "the_ion's_relaxation_from_the_neutral's_structure_in_ωB97M-V_eV": -1.65, "the_orbital_that_is_emptied_in_ωB97M-V": {"percent_on": {"C 2p": 36, "Rh 4d": 32, "N 2p": 28}, "rms_radius_Å": 2.0, "without_that_electron_it_is_a": "doublet"}, "notes": ["RhCp(NCMe)⁺ has 1 stretched or broken Rh–C bond (3.19 Å).", "A spectrum is unlikely to show the adiabatic value, since that form is so unlike the neutral, and a barrier may lie between them."]}, "attachment": {"vertical_electron_affinity": {"eV": {"ωB97M-V": 0.72, "PBE0-D3(BJ)": 0.73, "r²SCAN-D4": 0.72, "B2GP-PLYP-D3(BJ)": 0.65}, "agreement": "They agree on its sign, and span 0.08 eV (11% of ωB97M-V's).", "of_which_eV": {"spin–orbit": -0.01}}, "adiabatic_electron_affinity": {"the_ion_is": "rearranged", "eV": {"ωB97M-V": 2.18, "PBE0-D3(BJ)": 1.92, "r²SCAN-D4": 1.96, "B2GP-PLYP-D3(BJ)": 1.86}, "agreement": "They agree on its sign, and span 0.32 eV (15% of ωB97M-V's).", "of_which_eV": {"zero-point": 0.14, "spin–orbit": 0.0}}, "anion's_vertical_detachment_energy": {"the_ion_is": "rearranged", "eV": {"ωB97M-V": 2.67, "PBE0-D3(BJ)": 2.59, "r²SCAN-D4": 2.51, "B2GP-PLYP-D3(BJ)": 2.41}, "agreement": "They agree on its sign, and span 0.26 eV (10% of ωB97M-V's).", "of_which_eV": {"spin–orbit": -0.02}}, "the_ion's_relaxation_from_the_neutral's_structure_in_ωB97M-V_eV": -1.3, "the_extra_electron's_orbital_in_the_relaxed_anion_in_ωB97M-V": {"percent_on": {"Rh 4d": 56, "C 2p": 38}, "rms_radius_Å": 1.8, "without_that_electron_it_is_a": "singlet"}, "notes": ["RhCp(NCMe)⁻ has 1 stretched or broken Rh–N bond (3.17 Å), 1 stretched or broken C–C bond (2.85 Å) and 1 new Rh–C contact at a bonding distance (2.06 Å).", "A spectrum is unlikely to show the adiabatic value, since that form is so unlike the neutral, and a barrier may lie between them.", "In ωB97M-V a doublet form of RhCp(NCMe)⁻ with no acetonitrile split lies 1.01 eV higher at 0 K, and gives an affinity of 1.17 eV."]}, "breaking": {"a_threshold_is": "The least energy that an electron has to bring, for two parts at rest in their lowest forms. An ion can appear later than that, since no barrier or rate of breaking is calculated, and attachment happens only at the molecule's resonances, which aren't calculated either. A negative threshold means that the step gives out energy. To break a bond into neutrals or an ion pair, an electron usually has to excite the molecule first, which can take several eV more than the energy given. Only the breaks that are listed were calculated, and another, such as one within a ligand or the loss of H2 or HX, may need less.", "breaks": [{"parts": [{"species": "Rh(NCMe)", "name": "(acetonitrile)rhodium", "spins": {"Rh(NCMe)": "doublet", "Rh(NCMe)⁺": "triplet", "Rh(NCMe)⁻": "singlet"}, "in_ωB97M-V_eV": {"adiabatic ionisation energy, to Rh(NCMe)⁺ (rearranged)": 6.05, "adiabatic electron affinity, to Rh(NCMe)⁻ (rearranged)": 2.1}, "notes": ["Rh(NCMe) has 1 further Rh–C contact at a bonding distance (2.01 Å).", "Rh(NCMe)⁺ has 1 stretched or broken Rh–C bond (3.20 Å).", "Rh(NCMe)⁻ has 1 stretched or broken Rh–N bond (3.07 Å), 1 stretched or broken C–C bond (2.97 Å) and 1 new Rh–C contact at a bonding distance (1.97 Å).", "In ωB97M-V a singlet form of Rh(NCMe)⁻ with no acetonitrile split lies 1.58 eV higher at 0 K, and gives an affinity of 0.52 eV."]}, {"species": "Cp", "name": "cyclopentadienyl radical", "spins": {"Cp": "doublet", "Cp⁺": "triplet", "Cp⁻": "singlet"}, "in_ωB97M-V_eV": {"adiabatic ionisation energy": 8.32, "adiabatic electron affinity": 1.78}}], "thresholds": [{"bond dissociation energy at 0 K": "RhCp(NCMe) → Rh(NCMe) + Cp", "eV": {"ωB97M-V": 3.35, "PBE0-D3(BJ)": 3.46, "r²SCAN-D4": 3.67, "B2GP-PLYP-D3(BJ)": 3.9}, "agreement": "They agree on its sign, and span 0.55 eV (16% of ωB97M-V's).", "of_which_eV": {"zero-point": -0.2, "spin–orbit": -0.05}}, {"dissociative ionisation": "e⁻ + RhCp(NCMe) → Rh(NCMe)⁺ (rearranged) + Cp + 2 e⁻", "eV": {"ωB97M-V": 9.41, "PBE0-D3(BJ)": 9.67, "r²SCAN-D4": 10.09, "B2GP-PLYP-D3(BJ)": 10.12}, "agreement": "They agree on its sign, and span 0.71 eV (8% of ωB97M-V's).", "of_which_eV": {"zero-point": -0.18, "spin–orbit": -0.06}, "dissociation_energy_of_RhCp(NCMe)⁺_into_these_in_ωB97M-V_eV": 3.52}, {"dissociative ionisation": "e⁻ + RhCp(NCMe) → Rh(NCMe) + Cp⁺ + 2 e⁻", "eV": {"ωB97M-V": 11.67, "PBE0-D3(BJ)": 11.71, "r²SCAN-D4": 11.87, "B2GP-PLYP-D3(BJ)": 12.09}, "agreement": "They agree on its sign, and span 0.42 eV (4% of ωB97M-V's).", "of_which_eV": {"zero-point": -0.12, "spin–orbit": -0.05}, "dissociation_energy_of_RhCp(NCMe)⁺_into_these_in_ωB97M-V_eV": 5.79}, {"dissociative attachment": "e⁻ + RhCp(NCMe) → Rh(NCMe)⁻ (rearranged) + Cp", "eV": {"ωB97M-V": 1.25, "PBE0-D3(BJ)": 1.39, "r²SCAN-D4": 1.31, "B2GP-PLYP-D3(BJ)": 1.55}, "agreement": "They agree on its sign, and span 0.30 eV (24% of ωB97M-V's).", "of_which_eV": {"zero-point": -0.3, "spin–orbit": 0.0}, "dissociation_energy_of_RhCp(NCMe)⁻_into_these_in_ωB97M-V_eV": 3.43}, {"dissociative attachment": "e⁻ + RhCp(NCMe) → Rh(NCMe) + Cp⁻", "eV": {"ωB97M-V": 1.57, "PBE0-D3(BJ)": 1.73, "r²SCAN-D4": 1.99, "B2GP-PLYP-D3(BJ)": 2.07}, "agreement": "They agree on its sign, and span 0.50 eV (32% of ωB97M-V's).", "of_which_eV": {"zero-point": -0.19, "spin–orbit": -0.05}, "dissociation_energy_of_RhCp(NCMe)⁻_into_these_in_ωB97M-V_eV": 3.75}, {"ion pair": "e⁻ + RhCp(NCMe) → Rh(NCMe)⁺ (rearranged) + Cp⁻ + e⁻", "eV": {"ωB97M-V": 7.62, "PBE0-D3(BJ)": 7.94, "r²SCAN-D4": 8.4, "B2GP-PLYP-D3(BJ)": 8.28}, "agreement": "They agree on its sign, and span 0.78 eV (10% of ωB97M-V's).", "of_which_eV": {"zero-point": -0.17, "spin–orbit": -0.06}}]}, {"parts": [{"species": "RhCp", "name": "(cyclopentadienyl)rhodium", "spins": {"RhCp": "triplet", "RhCp⁺": "doublet", "RhCp⁻": "quartet"}, "in_ωB97M-V_eV": {"adiabatic ionisation energy": 6.57, "adiabatic electron affinity": 0.5}}, {"species": "MeCN", "name": "acetonitrile", "spins": {"MeCN": "singlet", "MeCN⁺": "doublet"}, "in_ωB97M-V_eV": {"adiabatic ionisation energy": 11.86}, "notes": ["No form of MeCN⁻ was found that holds its electron and lies less than 1 eV above MeCN, in ωB97X-D3(BJ) and without zero-point energy."]}], "thresholds": [{"bond dissociation energy at 0 K": "RhCp(NCMe) → RhCp + MeCN", "eV": {"ωB97M-V": 1.31, "PBE0-D3(BJ)": 1.59, "r²SCAN-D4": 1.92, "B2GP-PLYP-D3(BJ)": 1.92}, "agreement": "They agree on its sign, and span 0.61 eV (47% of ωB97M-V's).", "of_which_eV": {"zero-point": -0.08, "spin–orbit": 0.0}}, {"dissociative ionisation": "e⁻ + RhCp(NCMe) → RhCp⁺ + MeCN + 2 e⁻", "eV": {"ωB97M-V": 7.88, "PBE0-D3(BJ)": 8.13, "r²SCAN-D4": 8.4, "B2GP-PLYP-D3(BJ)": 8.34}, "agreement": "They agree on its sign, and span 0.52 eV (7% of ωB97M-V's).", "of_which_eV": {"zero-point": -0.08, "spin–orbit": -0.01}, "dissociation_energy_of_RhCp(NCMe)⁺_into_these_in_ωB97M-V_eV": 2.0}, {"dissociative ionisation": "e⁻ + RhCp(NCMe) → RhCp + MeCN⁺ + 2 e⁻", "eV": {"ωB97M-V": 13.18, "PBE0-D3(BJ)": 13.37, "r²SCAN-D4": 13.59, "B2GP-PLYP-D3(BJ)": 13.98}, "agreement": "They agree on its sign, and span 0.80 eV (6% of ωB97M-V's).", "of_which_eV": {"zero-point": -0.22, "spin–orbit": 0.0}, "dissociation_energy_of_RhCp(NCMe)⁺_into_these_in_ωB97M-V_eV": 7.29}, {"dissociative attachment": "e⁻ + RhCp(NCMe) → RhCp⁻ + MeCN", "eV": {"ωB97M-V": 0.81, "PBE0-D3(BJ)": 0.96, "r²SCAN-D4": 1.13, "B2GP-PLYP-D3(BJ)": 1.29}, "agreement": "They agree on its sign, and span 0.48 eV (59% of ωB97M-V's).", "of_which_eV": {"zero-point": -0.11, "spin–orbit": -0.01}, "dissociation_energy_of_RhCp(NCMe)⁻_into_these_in_ωB97M-V_eV": 2.99}, {"ion pair": "e⁻ + RhCp(NCMe) → RhCp⁻ + MeCN⁺ + e⁻", "eV": {"ωB97M-V": 12.67, "PBE0-D3(BJ)": 12.74, "r²SCAN-D4": 12.81, "B2GP-PLYP-D3(BJ)": 13.36}, "agreement": "They agree on its sign, and span 0.69 eV (5% of ωB97M-V's).", "of_which_eV": {"zero-point": -0.25, "spin–orbit": -0.01}}]}], "notes": ["In ωB97M-V the lowest dissociative ionisation here is e⁻ + RhCp(NCMe) → RhCp⁺ + MeCN + 2 e⁻, at 7.88 eV. It's the lowest in the other methods too.", "In ωB97M-V the lowest dissociative attachment here is e⁻ + RhCp(NCMe) → RhCp⁻ + MeCN, at 0.81 eV. It's the lowest in the other methods too."]}, "structures": [{"species": "RhCp(NCMe)", "spin": "singlet", "spins_relaxed": ["singlet", "triplet"], "electronic_energies_of_other_low_spins_over_this_one_eV": {"triplet": {"ωB97M-V": 0.37, "PBE0-D3(BJ)": 0.41, "r²SCAN-D4": 0.46, "B2GP-PLYP-D3(BJ)": 0.7}}, "in_ωB97X-D3(BJ)": {"parts": [{"part": "Rh", "count": 1, "Hirshfeld_charge_e": 0.29}, {"part": "Cp", "count": 1, "distances_Å": {"Rh–C": [2.118, 2.167, 2.216, 2.258, 2.272]}, "Hirshfeld_charge_e": -0.05}, {"part": "NCMe", "count": 1, "distances_Å": {"Rh–N": 1.991}, "Hirshfeld_charge_e": -0.24}], "angles_degrees": {"Cp–Rh–N": [158]}, "zero_point_energy_eV": 3.596, "atoms_Å": "Rh 0.000 0.000 0.000; C 0.342 2.220 0.233; C -0.242 1.827 -1.043; C -1.566 1.337 -0.818; C -1.697 1.214 0.586; C -0.546 1.829 1.232; H 1.327 2.663 0.370; H 0.216 1.996 -2.018; H -2.283 1.023 -1.574; H -2.557 0.799 1.112; H -0.391 1.906 2.307; C 0.265 -2.960 -1.454; C 0.532 -1.794 -0.568; N 1.383 -1.411 0.246; H -0.786 -3.268 -1.371; H 0.439 -2.659 -2.498; H 0.924 -3.806 -1.208"}}, {"species": "RhCp(NCMe)⁺", "spin": "doublet", "⟨S²⟩_in_ωB97M-V": 0.76, "spins_relaxed": ["doublet", "quartet"], "starts_relaxed": {"by the learned potential": 36, "by DFT": 4}, "in_ωB97X-D3(BJ)": {"parts": [{"part": "Rh", "count": 1, "Hirshfeld_charge_e": 0.47, "Hirshfeld_spin": 0.7}, {"part": "Cp", "count": 1, "distances_Å": {"Rh–C": [2.138, 2.142, 2.163, 2.227, 2.228]}, "Hirshfeld_charge_e": 0.27, "Hirshfeld_spin": 0.25}, {"part": "NCMe", "count": 1, "distances_Å": {"Rh–N": 2.047}, "Hirshfeld_charge_e": 0.26, "Hirshfeld_spin": 0.04}], "angles_degrees": {"Cp–Rh–N": [137]}, "zero_point_energy_eV": 3.597, "atoms_Å": "Rh 0.000 0.000 0.000; C 0.124 2.173 -0.478; C -0.663 1.465 -1.415; C -1.810 0.894 -0.703; C -1.711 1.264 0.659; C -0.461 1.950 0.813; H 1.053 2.706 -0.682; H -0.480 1.386 -2.486; H -2.617 0.322 -1.161; H -2.403 0.996 1.457; H -0.058 2.319 1.758; C 0.541 -4.026 -2.265; C 0.365 -2.758 -1.565; N 0.227 -1.763 -1.015; H 0.097 -4.836 -1.669; H 0.044 -3.975 -3.244; H 1.614 -4.219 -2.406"}}, {"species": "RhCp(NCMe)⁻", "spin": "doublet", "⟨S²⟩_in_ωB97M-V": 0.75, "starts_relaxed": {"by the learned potential": 32, "by DFT": 4}, "in_ωB97X-D3(BJ)": {"parts": [{"part": "Rh", "count": 1, "Hirshfeld_charge_e": 0.31, "Hirshfeld_spin": 0.76}, {"part": "Cp", "count": 1, "distances_Å": {"Rh–C": [2.239, 2.239, 2.295, 2.298, 2.303]}, "Hirshfeld_charge_e": -0.42, "Hirshfeld_spin": 0.19}, {"part": "NCMe", "count": 1, "distances_Å": {"Rh–N": 3.174}, "Hirshfeld_charge_e": -0.9, "Hirshfeld_spin": 0.05}], "angles_degrees": {"Cp–Rh–N": [137]}, "zero_point_energy_eV": 3.452, "atoms_Å": "Rh 0.000 0.000 0.000; C 0.027 2.136 0.672; C 0.997 2.034 -0.370; C 0.315 1.659 -1.566; C -1.079 1.573 -1.280; C -1.259 1.848 0.110; H 0.227 2.397 1.711; H 2.072 2.177 -0.263; H 0.781 1.467 -2.533; H -1.863 1.304 -1.988; H -2.208 1.857 0.645; C -0.490 -1.083 1.684; C 0.824 -1.658 -0.784; N 1.310 -2.596 -1.273; H -0.978 -0.445 2.446; H -1.178 -1.908 1.424; H 0.406 -1.546 2.134"}}], "notes_on_the_results": {"doubts": ["ωB97M-V lies 0.32 eV outside the other functionals' range for e⁻ + RhCp(NCMe) → Rh(NCMe)⁺ (rearranged) + Cp⁻ + e⁻, so the main value is unsure. In smaller compounds of transition metals where it did so, CCSD(T) usually lay towards the others."]}, "run_times": ["ωB97X-D3(BJ) relaxations of a neutral species, with its vibrations, and its single points in four functionals and with spin–orbit coupling, and its ions at that structure, its Hartree–Fock orbitals and its dipole in small fields, in PySCF, 2 runs (11 to 17 atoms): 1,481 to 2,123 s each on 8 vCPUs (AMD EPYC, Intel Xeon).", "search over the ions' shapes, conformers and spins, with the learned potential OrbMol-v2, 5 runs (6 to 17 atoms): 21 to 83 s each on 4 vCPUs (AMD EPYC, Intel Xeon).", "ωB97X-D3(BJ) relaxations of a cation, with its vibrations, and its single points in four functionals and with spin–orbit coupling, in PySCF, 2 runs (11 to 17 atoms): 581 to 1,629 s each on 8 vCPUs (AMD EPYC).", "ωB97X-D3(BJ) relaxations of an anion, with its vibrations, and its single points in four functionals and with spin–orbit coupling, in PySCF, 3 runs (11 to 17 atoms): 975 to 1,816 s each on 8 vCPUs (AMD EPYC).", "search over shapes, conformers and spins, with the learned potential OrbMol-v2 (7 atoms): 29 s on 4 vCPUs (AMD EPYC).", "ωB97X-D3(BJ) relaxations of a neutral species, with its vibrations, and its single points in four functionals and with spin–orbit coupling, and its ions at that structure, its Hartree–Fock orbitals and its dipole in small fields, in PySCF, 4 runs (6 to 10 atoms): 127 to 1,401 s each on 4 vCPUs (AMD EPYC).", "ωB97X-D3(BJ) relaxations of a cation, with its vibrations, and its single points in four functionals and with spin–orbit coupling, in PySCF, 3 runs (6 to 10 atoms): 126 to 779 s each on 4 vCPUs (AMD EPYC).", "ωB97X-D3(BJ) relaxations of an anion, with its vibrations, and its single points in four functionals and with spin–orbit coupling, in PySCF, 3 runs (7 to 10 atoms): 424 to 1,138 s each on 4 vCPUs (AMD EPYC, Intel Xeon).", "ωB97X-D3(BJ) relaxations of an anion, in PySCF (6 atoms): 135 s on 4 vCPUs (AMD EPYC)."]}